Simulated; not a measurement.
{"formula": "PbPtF6", "space_group": "R-3m", "property": "refractive index and optical absorption", "method": {"name": "r²SCAN with spin–orbit coupling, by independent particles, with the shift that would give HSE06's gap without the coupling, and without excitons, local fields or phonons", "program": "dft", "known_error": "In our tests it missed 15 measured gaps of compounds of Tl, Pb or Bi by 0.4 eV on average, mostly too low, and eight refractive indices were 4% too high."}, "notes": ["Each transition is smeared by 0.1 eV, which limits how well an onset is placed.", "If this gap lies between the filled and the empty d levels of Pt, excitations within that shell can absorb light far below it.", "In our tests on five halides of Tl or Pb, HSE06's gap with the coupling was 0.4 to 1.0 eV narrower than the measured one.", "The remaining notes are on the crystal's structure and ground state.", "A real form can lie above another if it is made at high pressure or temperature. DFT can also misrank two forms, as r²SCAN puts rutile above anatase, and hcp Co above bcc.", "In our tests on compounds of Rh, Ir, Pd, Pt or Au with oxygen or a halogen, the gap in r²SCAN was typically 30 to 50% narrower than HSE06's, which may itself be too wide.", "With spin–orbit coupling a gap in r²SCAN is usually too narrow, so it needn't be nearer the real one than the gap without."], "caution": "The crystal's structure or ground state is in some doubt; see the notes after the results.", "structure": {"cell": {"a": 7.294, "c": 7.094}, "sites": [["Pb", "3a", 0, 0, 0], ["Pt", "3b", 0, 0, 0.5], ["F", "18h", 0.1184, 0.8816, 0.6743]], "relaxed_in": "r²SCAN", "starting_structure": "a calculated one from the Materials Project"}, "values": {"refractive_index_at_long_wavelengths": 1.82, "electronic_permittivity": 3.31, "refractive_index_at_589_nm": 1.85, "refractive_index_at_589_nm_by_polarisation": {"across c": 1.82, "along c": 1.9}, "birefringence_at_long_wavelengths": 0.076, "birefringence_at_589_nm": 0.08, "abbe_number": 37, "onset_of_direct_absorption_at_1_per_μm_eV": 4.31, "onset_above_band_gap_eV": 0.76, "onset_of_direct_absorption_at_10_per_μm_eV": 6.11, "direct_absorption_at_589_nm_per_μm": 0, "efficiency_of_an_ideal_solar_cell_0.5_μm_thick_by_direct_absorption_percent": 0.0}, "ground_state": {"method": "r²SCAN", "program": "dft", "energy_above_hull_meV_per_atom": 9, "magnetic_order": "none"}, "notes_on_the_results": {"notes": ["Every transition is moved up by 1.62 eV, which without the coupling would make the least direct gap 4.34 eV, as in HSE06. The coupling narrows r²SCAN's least direct gap by 0.44 eV, to 2.28 eV, which the shift makes 3.91 eV. It narrows r²SCAN's band gap by 0.30 eV, and the same change turns the 3.85 eV in HSE06 into 3.55 eV.", "Direct absorption that is under 1 per μm, but can still matter in a thick piece, begins at the least direct gap of 3.91 eV.", "The polarisations' onsets lie close together: their spread, from where one reaches 1 per μm to where all do, is 0.06 eV.", "Up to 11 eV, the mean ε₂, smoothed, has peaks of 1.6 at 6.3 eV and 6.5 at 8.4 eV.", "Without the coupling, by the same functional and shift, absorption would reach 1 per μm at 4.51 eV, which is 0.66 eV above its band gap of 3.85 eV; the spread between polarisations would be 0.21 eV; the index at 589 nm would be 1.84; the Abbe number would be 39.9; a film's efficiency would be 0.0%.", "The remaining notes are on the crystal's structure and ground state.", "The crystal lies 9 meV per atom above another structure of this formula, one from our own calculations in space group R-3."]}, "run_times": {"this_property": ["r²SCAN single point, 2 runs (8 atoms): 6 s (100 k-points) and 7 s (325 k-points) on 4 vCPUs (AMD EPYC).", "HSE06 single point with band energies (8 atoms, 5×5×5 k-mesh, bands at 4 k-points): 15 s on 16 vCPUs (AMD EPYC).", "r²SCAN+SOC single point with band energies (8 atoms, 100 k-points, with a search for the band edges over many further k-points): 9 s on 16 vCPUs (AMD EPYC).", "r²SCAN+SOC single point with independent-particle optics (8 atoms, 175 k-points, 21,875-point k-mesh for the optics, 60 empty bands): 12 min on 32 vCPUs (AMD EPYC).", "r²SCAN single point with independent-particle optics (8 atoms, 175 k-points, 21,875-point k-mesh for the optics, 30 empty bands): 2.2 min on 16 vCPUs (AMD EPYC).", "r²SCAN single point with independent-particle optics (8 atoms, 160 k-points, 30 empty bands): 1.7 min on 4 vCPUs (AMD EPYC).", "Together these used 7.3 vCPU-hours."]}}